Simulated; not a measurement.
{"formula": "Cu3I2Cl", "space_group": "Imm2", "property": "relaxed structure and formation energy", "method": {"name": "r²SCAN+rVV10", "program": "our DFT code"}, "notes": ["A learned potential took the relaxation's first steps, and DFT finished it. No distortion of lower symmetry was looked for, except any that an order of spins or orbitals brings, so the crystal may be unstable against one.", "The values with spin–orbit coupling rest on a further run, with no atom moved. All the others leave it out. In our tests on six compounds, our DFT code and VASP differed by 0.01 eV per atom on average in the coupling's effect on the formation energy.", "The hull is built from a list of measured and predicted phases of these elements, in the same method. Most of those were relaxed by a learned potential and then loosely by DFT, which in a few left the potential's cell as it was.", "In our tests the cohesive energies of 22 transition metals missed by 0.4 eV per atom on average, and a compound carries its elements' errors in proportion.", "A label such as Cu1 counts that element's sites, in the structure's order.", "The formation energy is relative to fcc Cu, solid I₂ and Cl₂ molecules.", "Our list of phases has no other structure of this formula, so none was compared.", "r²SCAN binds monovalent Cu in halides too weakly against divalent Cu and the metal, by 0.3 to 0.5 eV for each Cu atom in our tests against measurement. So it makes the real CuCl, CuBr and CuI unstable, and halides with less Cu too stable.", "r²SCAN+rVV10 puts Cu's and Ag's filled d levels too high, so such a compound's gap is typically 1 to 2 eV too narrow, and can close."], "structure": {"cell": {"a": 4.114, "b": 12.319, "c": 5.669}, "sites": [["Cu", "2a", 0, 0, 0], ["Cu", "4d", 0, 0.3446, 0.0612], ["I", "4d", 0, 0.1629, 0.2879], ["Cl", "2b", 0, 0.5, 0.2934]], "relaxed_in": "r²SCAN+rVV10", "before_relaxation": {"source": "a calculated one from the Alexandria database", "space_group": "Imm2", "cell": {"a": 4.171, "b": 12.477, "c": 5.794}, "sites": [["Cu", "2a", 0, 0, 0], ["Cu", "4d", 0, 0.3438, 0.0482], ["I", "4d", 0, 0.1637, 0.2789], ["Cl", "2b", 0, 0.5, 0.2824]]}}, "values": {"formation_energy_eV_per_atom": -0.289, "energy_above_hull_meV_per_atom": 52, "cohesive_energy_eV_per_atom": 3.06, "band_gap_eV": 1.34, "gap_is_direct": true, "least_direct_gap_eV": 1.34, "density_g_per_cm3": 5.55, "volume_Å3_per_atom": 23.94, "magnetic_order": "none", "formation_energy_with_spin_orbit_eV_per_atom": -0.278, "band_gap_with_spin_orbit_eV": 1.26, "least_direct_gap_with_spin_orbit_eV": 1.26, "dimensions_of_bonding": 3, "is_polar": true, "nearest_neighbours_Å": {"Cu–Cl": 2.32, "Cu–I": 2.58}, "neighbours": {"Cu1": "2 Cl at 2.37 Å and 2 I at 2.59 Å [CuCl₂I₂ tetrahedron, angles 102 to 121°]", "Cu2": "1 Cl at 2.32 Å and 3 I at 2.58 Å [CuClI₃ tetrahedron, angles 106 to 116°]", "I": "4 Cu (3 at 2.58 and 1 at 2.59 Å)", "Cl": "4 Cu (2 at 2.32 and 2 at 2.37 Å)"}, "shortest_distances_of_other_pairs_Å": {"Cu–Cu": 3.75}, "lowest_mixture_of_other_formulas": [{"formula": "Cu4I5", "space_group": "I-4", "share_of_atoms": 0.6, "formation_energy_eV_per_atom": -0.215, "structure_is_from": "OQMD"}, {"formula": "Cu3Cl4", "space_group": "I-42m", "share_of_atoms": 0.292, "formation_energy_eV_per_atom": -0.725, "structure_is_from": "OQMD"}, {"formula": "Cu", "share_of_atoms": 0.108}], "energy_above_that_mixture_meV_per_atom": 52}, "notes_on_the_results": {"notes": ["Through its 2 I and 2 Cl, Cu1 shares corners with 12 Cu (Cu–Cl/I–Cu 106 to 121°). Through its 3 I and 1 Cl, Cu2 shares corners with 12 Cu (Cu–Cl/I–Cu 106 to 111°).", "No moments survive from a start with parallel spins.", "The band gap is direct, at Γ."], "on_the_method": {"known_error": "On compounds with a large volume per atom in our tests, it missed measured formation enthalpies by 0.06 eV per atom and volumes by 1.7% on average. Its competing phases and elements may have used any of our builds. Put on one zero, their energies agreed within 0.13 meV per atom in nine of ten, but about one magnetic run in fifty ended in another state."}}, "run_times": {"relaxation_and_ground_state": ["The learned potential PET-MAD, first guess at the structure, which DFT may not use (6 atoms): 7 s on 4 vCPUs (AMD EPYC).", "Our DFT code, r²SCAN+rVV10 single point, 3 runs (6 atoms): from 5 s (48 k-points) to 14 s (243 k-points) on 4 vCPUs (Intel Xeon), summing to 30 s.", "Our DFT code, r²SCAN+rVV10 relaxation (6 atoms, 64 k-points, 5 steps): 12 s on 4 vCPUs (Intel Xeon).", "Our DFT code, r²SCAN+rVV10 single point with band energies, 2 runs (6 atoms, 64 k-points): 9 s (bands at 4 k-points) and 17 s (bands at 96 k-points) on 4 vCPUs (Intel Xeon).", "Our DFT code, r²SCAN+rVV10+SOC single point with band energies (6 atoms, 48 k-points, bands at 9 k-points): 13 s on 4 vCPUs (Intel Xeon).", "Together these used 5.9 vCPU-minutes."]}}